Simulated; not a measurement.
{"material": "amorphous B₀.₅Ti₀.₅O₁.₀₇N₀.₄₆ on SiGe₃", "family": "amorphous insulators on silicon, germanium and other cubic channels", "design": {"channel": "SiGe3", "host": "B", "guest": "Ti", "share": 0.5, "nitrogen": 0.3}, "what": "one periodic stack of amorphous B₀.₅Ti₀.₅O₁.₀₇N₀.₄₆ and SiGe₃(001), with two interfaces", "formula": "Ti29B29Ge64N31O71Si24", "method": "A stack is periodic, with two abrupt interfaces on SiGe₃(001), and has no native oxide, interlayer, hydrogen or fixed charge. The insulator has just enough extra anions to take the electrons of the faces' cut bonds. The channel is an unstrained, ordered cell of eight atoms, and not a random alloy. The insulator was melted and quenched between the faces by the learned potential PET-MAD, with every mass set to 25 u, under restraints that keep the channel whole, its back bonds free of anions, the anions apart and the film unpolarised. Then r²SCAN relaxed it for up to about eight steps at one k-point, with the channel's inner planes held, and lined up the two sides by the potentials at their atoms. The insulator's edges are medians over 6 cells of the glass alone, which PET-MAD quenched and r²SCAN relaxed. They are from PBE0 with 1/ε∞ of exact exchange, in one snapshot of PET-MAD's zero-point and 300 K vibrations. The channel's edges are HSE06's at r²SCAN's lattice, with the valence edge raised as spin–orbit coupling raises r²SCAN's. The code is our DFT code, but for the channel's lattice and spin–orbit shift and the glass's ε∞, which are VASP's.", "check_against_measurements": {"summary": "This method failed its check, against internal photoemission from one group on 12 channels and photoemission from seven groups on silicon. Between channels, a change in the insulator's conduction edge over the channel's valence edge was 0.68 eV off (root mean square), where 0.5 was allowed and predicting no change gives 0.70. A change of insulator was 0.69 eV off for electrons, against 0.64, and 0.87 for holes, against 0.92. Without silica, both were about twice as far off as predicting no change. Against internal photoemission, the conduction edges of insulators other than silica lay 0.5 eV too low on silicon, on average, and 0.5 eV too high on germanium. Barriers for holes were 0.7 eV too high on average, and Al₂O₃'s and HfO₂'s on silicon 0.9 to 2.3 eV too high. Nine of the alloy channels weren't compared, SiGe among them. The channel's gap, which the barrier for electrons subtracts, is unchecked, as are the density, the permittivity and the bonds.", "properties": {}}, "caveats": ["The potential feels no long-range field, and it sets where the ions near the interface end up, and so the interface's dipole. Melting eight pairs again in r²SCAN moved their mean barriers by up to 0.7 eV, and the standard errors leave that out.", "A stack has a gap if r²SCAN gives it over 0.3 eV at its one k-point. The others are averaged in, and the mean is unsound if they are the majority.", "By our own rule, a cell is partly crystallised if its cations' strongest Bragg peak is over half a perfect crystal's. Glassy ones have 0.15 to 0.4 of it, and some lie between.", "The hybrid's gaps of these glasses can miss those of real films by about 2 eV either way. Silica's is 9.9 eV against a measured 8.9 (Afanas'ev and Stesmans, 2000)."], "this_stack": {"electron_barrier_ev": 2.079, "hole_barrier_ev": 1.166, "r2scan_gap_at_one_k_point_ev": 0.261}, "mean_of_all_stacks": {"electron_barrier_ev": 1.138, "hole_barrier_ev": 2.112, "percent_with_a_gap": 60.0}, "partly_crystallised": false, "strongest_bragg_peak_of_the_cations": 0.188, "mean_atom_of_the_channel_faces": {"bonds_to_insulator_anions": 1.875, "bonds_to_insulator_cations": 0.0, "bonds_along_the_face": 0.125, "share_with_under_four_bonds": 0.0}, "largest_force_left_ev_angstrom": 0.258, "quench_ps": 14.7, "structure_from_learned_potential": {"lattice_angstrom": [[11.229, 0.0, 0.0], [0.0, 11.229, 0.0], [0.0, 0.0, 32.564]], "sites_fractional": [["Ge", 0.9852, 0.0077, 0.4166], ["Ge", 0.2821, 0.2698, 0.432], ["Ge", 0.9712, 0.4321, 0.4392], ["Ge", 0.2881, 0.8043, 0.4282], ["Ge", 0.4578, 0.9585, 0.4238], ["Ge", 0.7445, 0.254, 0.4239], ["Ge", 0.4858, 0.494, 0.4366], ["Ge", 0.7717, 0.8032, 0.4287], ["Ge", 0.3757, 0.1253, 0.3853], ["Ge", 0.3645, 0.6256, 0.3911], ["Ge", 0.8559, 0.1289, 0.3764], ["Ge", 0.8701, 0.6133, 0.3979], ["Si", 0.1275, 0.3705, 0.3903], ["Si", 0.1335, 0.886, 0.3843], ["Si", 0.6204, 0.391, 0.388], ["Si", 0.6201, 0.8777, 0.3827], ["Si", 0.2515, 0.005, 0.3425], ["Si", 0.2441, 0.4991, 0.3471], ["Si", 0.74, 0.9945, 0.3403], ["Si", 0.7502, 0.5049, 0.347], ["Ge", 0.0044, 0.2522, 0.3442], ["Ge", 0.0015, 0.7444, 0.3493], ["Ge", 0.5057, 0.2547, 0.3457], ["Ge", 0.4972, 0.7421, 0.3452], ["Ge", 0.1264, 0.1236, 0.3017], ["Ge", 0.3736, 0.3764, 0.3017], ["Ge", 0.1264, 0.6236, 0.3017], ["Ge", 0.3736, 0.8764, 0.3017], ["Ge", 0.6264, 0.1236, 0.3017], ["Ge", 0.8736, 0.3764, 0.3017], ["Ge", 0.6264, 0.6236, 0.3017], ["Ge", 0.8736, 0.8764, 0.3017], ["Ge", 0.0014, 0.9986, 0.2577], ["Ge", 0.2486, 0.2514, 0.2577], ["Ge", 0.0014, 0.4986, 0.2577], ["Ge", 0.2486, 0.7514, 0.2577], ["Ge", 0.5014, 0.9986, 0.2577], ["Ge", 0.7486, 0.2514, 0.2577], ["Ge", 0.5014, 0.4986, 0.2577], ["Ge", 0.7486, 0.7514, 0.2577], ["Ge", 0.3736, 0.1236, 0.2146], ["Ge", 0.3736, 0.6236, 0.2146], ["Ge", 0.8736, 0.1236, 0.2146], ["Ge", 0.8736, 0.6236, 0.2146], ["Si", 0.1264, 0.3764, 0.2146], ["Si", 0.1264, 0.8764, 0.2146], ["Si", 0.6264, 0.3764, 0.2146], ["Si", 0.6264, 0.8764, 0.2146], ["Si", 0.2486, 0.9986, 0.1724], ["Si", 0.2486, 0.4986, 0.1724], ["Si", 0.7486, 0.9986, 0.1724], ["Si", 0.7486, 0.4986, 0.1724], ["Ge", 0.0014, 0.2514, 0.1724], ["Ge", 0.0014, 0.7514, 0.1724], ["Ge", 0.5014, 0.2514, 0.1724], ["Ge", 0.5014, 0.7514, 0.1724], ["Ge", 0.1264, 0.1236, 0.1293], ["Ge", 0.3736, 0.3764, 0.1293], ["Ge", 0.1264, 0.6236, 0.1293], ["Ge", 0.3736, 0.8764, 0.1293], ["Ge", 0.6264, 0.1236, 0.1293], ["Ge", 0.8736, 0.3764, 0.1293], ["Ge", 0.6264, 0.6236, 0.1293], ["Ge", 0.8736, 0.8764, 0.1293], ["Ge", 0.0067, 0.9897, 0.0836], ["Ge", 0.2519, 0.2509, 0.086], ["Ge", 0.0028, 0.4967, 0.0847], ["Ge", 0.2565, 0.7554, 0.0822], ["Ge", 0.5061, 0.9899, 0.0864], ["Ge", 0.7571, 0.246, 0.0823], ["Ge", 0.5072, 0.4949, 0.0829], ["Ge", 0.7573, 0.7491, 0.086], ["Ge", 0.3834, 0.1227, 0.047], ["Ge", 0.3904, 0.63, 0.0393], ["Ge", 0.8811, 0.1071, 0.0381], ["Ge", 0.8837, 0.629, 0.0415], ["Si", 0.1337, 0.3775, 0.0426], ["Si", 0.1417, 0.8867, 0.0365], ["Si", 0.6391, 0.3759, 0.0384], ["Si", 0.6366, 0.871, 0.0438], ["Si", 0.2584, 0.0365, 0.9975], ["Si", 0.2475, 0.5151, 0.0032], ["Si", 0.7206, 0.0105, 0.998], ["Si", 0.7604, 0.511, 0.9988], ["Ge", 0.0487, 0.211, 0.0023], ["Ge", 0.0399, 0.7259, 0.9976], ["Ge", 0.5194, 0.2241, 0.0004], ["Ge", 0.5582, 0.723, 0.9959], ["O", 0.8795, 0.4283, 0.6233], ["N", 0.4548, 0.0907, 0.692], ["Ti", 0.4133, 0.8787, 0.9257], ["Ti", 0.2812, 0.3821, 0.7854], ["O", 0.2726, 0.8859, 0.8199], ["Ti", 0.2052, 0.4489, 0.7016], ["O", 0.8551, 0.2838, 0.703], ["N", 0.0904, 0.3769, 0.6705], ["B", 0.9572, 0.9204, 0.5832], ["N", 0.4341, 0.3257, 0.812], ["Ti", 0.3506, 0.7504, 0.7106], ["O", 0.4381, 0.4606, 0.6062], ["N", 0.6984, 0.7704, 0.605], ["N", 0.2209, 0.632, 0.7208], ["O", 0.2462, 0.8448, 0.676], ["O", 0.5667, 0.5971, 0.468], ["B", 0.171, 0.6848, 0.7531], ["Ti", 0.5732, 0.6329, 0.6109], ["O", 0.3298, 0.0454, 0.7744], ["B", 0.5368, 0.0361, 0.8576], ["N", 0.0642, 0.9496, 0.5617], ["O", 0.6632, 0.4786, 0.9091], ["O", 0.6379, 0.0423, 0.5447], ["Ti", 0.9088, 0.0724, 0.8316], ["Ti", 0.0427, 0.317, 0.7782], ["N", 0.741, 0.5399, 0.7862], ["O", 0.2778, 0.5267, 0.6458], ["O", 0.5136, 0.3753, 0.5223], ["Ti", 0.8684, 0.1366, 0.7233], ["Ti", 0.0601, 0.5739, 0.5301], ["Ti", 0.1269, 0.8116, 0.909], ["O", 0.1543, 0.9809, 0.4809], ["O", 0.125, 0.3734, 0.9355], ["N", 0.6572, 0.5978, 0.9728], ["N", 0.586, 0.55, 0.842], ["Ti", 0.929, 0.4089, 0.6761], ["Ti", 0.583, 0.0741, 0.5977], ["O", 0.9668, 0.205, 0.9492], ["B", 0.5853, 0.6479, 0.6997], ["N", 0.6038, 0.9057, 0.7533], ["O", 0.82, 0.1916, 0.8594], ["B", 0.7936, 0.4374, 0.8062], ["O", 0.3196, 0.5226, 0.8132], ["B", 0.7793, 0.7717, 0.5688], ["O", 0.1349, 0.746, 0.6243], ["O", 0.3592, 0.9952, 0.5286], ["N", 0.3261, 0.4496, 0.9652], ["O", 0.6536, 0.1508, 0.4507], ["O", 0.0154, 0.7489, 0.9442], ["Ti", 0.1214, 0.2633, 0.6116], ["O", 0.0487, 0.4836, 0.482], ["O", 0.9205, 0.3627, 0.8847], ["B", 0.0895, 0.1076, 0.7098], ["O", 0.5124, 0.7968, 0.5317], ["N", 0.8735, 0.3024, 0.4567], ["N", 0.1871, 0.1561, 0.973], ["O", 0.7134, 0.0789, 0.7185], ["Ti", 0.6891, 0.0354, 0.4911], ["O", 0.0466, 0.1777, 0.7439], ["O", 0.8606, 0.4459, 0.9703], ["O", 0.4882, 0.1463, 0.8499], ["O", 0.4299, 0.1892, 0.5098], ["Ti", 0.8142, 0.6319, 0.7426], ["Ti", 0.5764, 0.978, 0.6966], ["O", 0.3772, 0.4167, 0.897], ["Ti", 0.4041, 0.8737, 0.5648], ["B", 0.6645, 0.4744, 0.8661], ["Ti", 0.1489, 0.8492, 0.518], ["O", 0.2867, 0.7801, 0.9156], ["N", 0.4412, 0.9934, 0.6066], ["B", 0.1366, 0.0964, 0.4717], ["B", 0.3955, 0.4878, 0.9315], ["N", 0.2137, 0.0987, 0.6982], ["O", 0.2794, 0.3256, 0.6189], ["O", 0.9981, 0.1635, 0.6281], ["B", 0.1799, 0.8492, 0.6394], ["O", 0.4738, 0.9669, 0.8847], ["B", 0.6439, 0.6032, 0.8064], ["Ti", 0.2881, 0.2962, 0.9373], ["N", 0.7449, 0.3959, 0.8452], ["O", 0.496, 0.0148, 0.4746], ["N", 0.666, 0.9795, 0.6414], ["Ti", 0.3401, 0.1515, 0.7285], ["B", 0.9475, 0.4435, 0.5888], ["B", 0.9156, 0.1819, 0.4704], ["O", 0.6423, 0.5175, 0.5797], ["Ti", 0.6217, 0.7252, 0.5016], ["O", 0.6302, 0.1163, 0.9845], ["N", 0.1988, 0.5627, 0.5598], ["O", 0.253, 0.7685, 0.4781], ["O", 0.5538, 0.1656, 0.7808], ["B", 0.1552, 0.2135, 0.8517], ["O", 0.9052, 0.8839, 0.4365], ["B", 0.6277, 0.7805, 0.7582], ["Ti", 0.6645, 0.0457, 0.7778], ["O", 0.4622, 0.8643, 0.6796], ["B", 0.1465, 0.0214, 0.5866], ["N", 0.6747, 0.711, 0.7226], ["O", 0.4707, 0.641, 0.7136], ["B", 0.827, 0.3103, 0.864], ["Ti", 0.9689, 0.369, 0.9364], ["Ti", 0.5528, 0.3834, 0.5765], ["Ti", 0.0907, 0.1244, 0.9151], ["B", 0.7266, 0.9193, 0.8596], ["O", 0.3502, 0.8416, 0.7551], ["B", 0.448, 0.3042, 0.4971], ["N", 0.4016, 0.3585, 0.459], ["O", 0.0428, 0.731, 0.5149], ["O", 0.4286, 0.7087, 0.6027], ["N", 0.6472, 0.9968, 0.8381], ["O", 0.7457, 0.7013, 0.5364], ["B", 0.6022, 0.5506, 0.9362], ["Ti", 0.3398, 0.9897, 0.6592], ["B", 0.4221, 0.0689, 0.5044], ["O", 0.8472, 0.9168, 0.8467], ["Ti", 0.2541, 0.654, 0.599], ["O", 0.8396, 0.1087, 0.492], ["Ti", 0.9767, 0.8257, 0.8097], ["O", 0.4295, 0.2342, 0.9546], ["Ti", 0.4373, 0.4627, 0.8433], ["N", 0.9843, 0.0532, 0.6904], ["O", 0.6111, 0.5952, 0.6626], ["N", 0.0237, 0.1296, 0.4529], ["B", 0.4942, 0.2127, 0.8145], ["N", 0.5565, 0.8159, 0.9482], ["O", 0.1443, 0.6072, 0.9886], ["N", 0.0958, 0.793, 0.8542], ["O", 0.8841, 0.751, 0.7714], ["O", 0.0102, 0.9734, 0.7977], ["N", 0.1981, 0.9652, 0.6221], ["O", 0.9323, 0.5376, 0.5633], ["N", 0.6878, 0.8599, 0.4736], ["O", 0.4819, 0.5746, 0.9305], ["O", 0.585, 0.2382, 0.5984], ["O", 0.6098, 0.718, 0.7946], ["O", 0.7481, 0.9312, 0.9565], ["N", 0.0496, 0.1407, 0.8585], ["B", 0.973, 0.0564, 0.6457], ["O", 0.8954, 0.5463, 0.7056], ["N", 0.1292, 0.748, 0.7845], ["O", 0.1018, 0.9701, 0.9216], ["B", 0.3185, 0.9287, 0.7828], ["O", 0.9302, 0.9624, 0.6226], ["O", 0.6971, 0.8497, 0.8924], ["B", 0.181, 0.8045, 0.8208], ["O", 0.3466, 0.9691, 0.9658], ["O", 0.2293, 0.2077, 0.8878], ["B", 0.3276, 0.4338, 0.6236], ["O", 0.262, 0.798, 0.5591], ["O", 0.1729, 0.1393, 0.5787], ["O", 0.8947, 0.3811, 0.7926], ["O", 0.8308, 0.1087, 0.7822], ["B", 0.6888, 0.8734, 0.6258], ["O", 0.3197, 0.3292, 0.7286], ["N", 0.1316, 0.4301, 0.7549], ["O", 0.2266, 0.1794, 0.4726], ["N", 0.1729, 0.2846, 0.816], ["O", 0.0378, 0.3635, 0.5791], ["B", 0.6684, 0.8656, 0.9328], ["O", 0.8739, 0.8452, 0.5651]]}, "structure_after_r2scan": {"lattice_angstrom": [[11.229, 0.0, 0.0], [0.0, 11.229, 0.0], [0.0, 0.0, 32.564]], "sites_fractional": [["Ge", 0.9858, 0.0052, 0.4202], ["Ge", 0.2796, 0.2674, 0.4347], ["Ge", 0.9692, 0.4258, 0.441], ["Ge", 0.2865, 0.8015, 0.4297], ["Ge", 0.4564, 0.9556, 0.4259], ["Ge", 0.7429, 0.2482, 0.4263], ["Ge", 0.4839, 0.4913, 0.4382], ["Ge", 0.7701, 0.8009, 0.4329], ["Ge", 0.3757, 0.1242, 0.3869], ["Ge", 0.3643, 0.6238, 0.3917], ["Ge", 0.8578, 0.1258, 0.3781], ["Ge", 0.8706, 0.612, 0.3988], ["Si", 0.126, 0.3677, 0.3908], ["Si", 0.1325, 0.8856, 0.3855], ["Si", 0.6215, 0.388, 0.3895], ["Si", 0.6194, 0.8759, 0.3848], ["Si", 0.2509, 0.0049, 0.3435], ["Si", 0.2436, 0.4981, 0.3478], ["Si", 0.7397, 0.9928, 0.342], ["Si", 0.7502, 0.504, 0.3478], ["Ge", 0.0033, 0.2504, 0.3446], ["Ge", 0.0007, 0.745, 0.3502], ["Ge", 0.5046, 0.2538, 0.3467], ["Ge", 0.4978, 0.7416, 0.3459], ["Ge", 0.1264, 0.1236, 0.3017], ["Ge", 0.3736, 0.3764, 0.3017], ["Ge", 0.1264, 0.6236, 0.3017], ["Ge", 0.3736, 0.8764, 0.3017], ["Ge", 0.6264, 0.1236, 0.3017], ["Ge", 0.8736, 0.3764, 0.3017], ["Ge", 0.6264, 0.6236, 0.3017], ["Ge", 0.8736, 0.8764, 0.3017], ["Ge", 0.0014, 0.9986, 0.2577], ["Ge", 0.2486, 0.2514, 0.2577], ["Ge", 0.0014, 0.4986, 0.2577], ["Ge", 0.2486, 0.7514, 0.2577], ["Ge", 0.5014, 0.9986, 0.2577], ["Ge", 0.7486, 0.2514, 0.2577], ["Ge", 0.5014, 0.4986, 0.2577], ["Ge", 0.7486, 0.7514, 0.2577], ["Ge", 0.3736, 0.1236, 0.2146], ["Ge", 0.3736, 0.6236, 0.2146], ["Ge", 0.8736, 0.1236, 0.2146], ["Ge", 0.8736, 0.6236, 0.2146], ["Si", 0.1264, 0.3764, 0.2146], ["Si", 0.1264, 0.8764, 0.2146], ["Si", 0.6264, 0.3764, 0.2146], ["Si", 0.6264, 0.8764, 0.2146], ["Si", 0.2486, 0.9986, 0.1724], ["Si", 0.2486, 0.4986, 0.1724], ["Si", 0.7486, 0.9986, 0.1724], ["Si", 0.7486, 0.4986, 0.1724], ["Ge", 0.0014, 0.2514, 0.1724], ["Ge", 0.0014, 0.7514, 0.1724], ["Ge", 0.5014, 0.2514, 0.1724], ["Ge", 0.5014, 0.7514, 0.1724], ["Ge", 0.1264, 0.1236, 0.1293], ["Ge", 0.3736, 0.3764, 0.1293], ["Ge", 0.1264, 0.6236, 0.1293], ["Ge", 0.3736, 0.8764, 0.1293], ["Ge", 0.6264, 0.1236, 0.1293], ["Ge", 0.8736, 0.3764, 0.1293], ["Ge", 0.6264, 0.6236, 0.1293], ["Ge", 0.8736, 0.8764, 0.1293], ["Ge", 0.0018, 0.9934, 0.0839], ["Ge", 0.248, 0.2529, 0.0869], ["Ge", 0.9989, 0.4992, 0.0856], ["Ge", 0.2533, 0.7579, 0.0827], ["Ge", 0.5016, 0.9937, 0.0869], ["Ge", 0.7529, 0.2475, 0.0824], ["Ge", 0.5045, 0.4976, 0.0835], ["Ge", 0.7539, 0.7518, 0.0869], ["Ge", 0.3738, 0.1224, 0.0471], ["Ge", 0.3852, 0.6317, 0.0403], ["Ge", 0.8736, 0.1087, 0.0378], ["Ge", 0.8764, 0.6295, 0.0425], ["Si", 0.1272, 0.3787, 0.0438], ["Si", 0.1343, 0.8885, 0.0372], ["Si", 0.6316, 0.3768, 0.0386], ["Si", 0.6297, 0.8718, 0.0452], ["Si", 0.2469, 0.0385, 0.9974], ["Si", 0.2391, 0.5177, 0.0055], ["Si", 0.71, 0.0121, 0.9994], ["Si", 0.7509, 0.5138, 1.0], ["Ge", 0.0383, 0.2176, 0.0024], ["Ge", 0.0305, 0.7287, 0.9995], ["Ge", 0.5071, 0.2274, 0.0012], ["Ge", 0.5487, 0.7271, 0.9969], ["O", 0.8703, 0.4242, 0.6209], ["N", 0.433, 0.0987, 0.6937], ["Ti", 0.3981, 0.88, 0.925], ["Ti", 0.2569, 0.3921, 0.7912], ["O", 0.2441, 0.9062, 0.822], ["Ti", 0.1807, 0.4685, 0.7074], ["O", 0.8234, 0.2919, 0.7018], ["N", 0.0488, 0.4079, 0.6871], ["B", 0.948, 0.9079, 0.5827], ["N", 0.4126, 0.3378, 0.8184], ["Ti", 0.3225, 0.7656, 0.7138], ["O", 0.3842, 0.4207, 0.5999], ["N", 0.6963, 0.7778, 0.6102], ["N", 0.1908, 0.652, 0.722], ["O", 0.2243, 0.859, 0.6775], ["O", 0.5583, 0.5962, 0.4704], ["B", 0.1428, 0.6992, 0.7557], ["Ti", 0.5686, 0.6503, 0.6137], ["O", 0.3056, 0.0642, 0.7762], ["B", 0.5194, 0.0458, 0.8592], ["N", 0.0534, 0.9362, 0.5607], ["O", 0.6506, 0.4845, 0.9106], ["O", 0.6346, 0.04, 0.547], ["Ti", 0.8879, 0.0832, 0.8313], ["Ti", 0.0215, 0.3396, 0.7733], ["N", 0.7207, 0.5611, 0.7875], ["O", 0.2585, 0.5181, 0.6474], ["O", 0.5178, 0.3698, 0.5229], ["Ti", 0.8443, 0.1469, 0.7223], ["Ti", 0.05, 0.5699, 0.5298], ["Ti", 0.1087, 0.816, 0.9111], ["O", 0.1571, 0.9756, 0.4816], ["O", 0.1155, 0.3859, 0.9419], ["N", 0.6477, 0.6019, 0.9747], ["N", 0.5727, 0.5654, 0.8454], ["Ti", 0.8911, 0.424, 0.6768], ["Ti", 0.5751, 0.0743, 0.6002], ["O", 0.9572, 0.2164, 0.9505], ["B", 0.5529, 0.6645, 0.703], ["N", 0.5761, 0.9242, 0.757], ["O", 0.8079, 0.2114, 0.8578], ["B", 0.7774, 0.4575, 0.8053], ["O", 0.3007, 0.5355, 0.8187], ["B", 0.7677, 0.7673, 0.5728], ["O", 0.1308, 0.7463, 0.6251], ["O", 0.3566, 0.9937, 0.5295], ["N", 0.3204, 0.4499, 0.9692], ["O", 0.651, 0.1459, 0.4524], ["O", 0.9995, 0.7468, 0.9467], ["Ti", 0.0974, 0.2422, 0.5993], ["O", 0.0516, 0.4735, 0.4825], ["O", 0.9175, 0.3749, 0.8839], ["B", 0.0629, 0.1172, 0.7088], ["O", 0.5049, 0.7981, 0.5347], ["N", 0.8712, 0.2982, 0.4591], ["N", 0.1768, 0.1617, 0.9753], ["O", 0.6869, 0.0922, 0.7209], ["Ti", 0.6861, 0.031, 0.4943], ["O", 0.0197, 0.1912, 0.7416], ["O", 0.8501, 0.4474, 0.9718], ["O", 0.4668, 0.1546, 0.8535], ["O", 0.4313, 0.1851, 0.51], ["Ti", 0.783, 0.6532, 0.7422], ["Ti", 0.5568, 0.9871, 0.6994], ["O", 0.362, 0.4238, 0.9004], ["Ti", 0.392, 0.8748, 0.5673], ["B", 0.6543, 0.4889, 0.8674], ["Ti", 0.1404, 0.8399, 0.5179], ["O", 0.27, 0.7843, 0.9157], ["N", 0.4336, 0.9952, 0.6081], ["B", 0.1365, 0.0919, 0.4746], ["B", 0.385, 0.491, 0.9348], ["N", 0.1878, 0.108, 0.6989], ["O", 0.2205, 0.3152, 0.6272], ["O", 0.9866, 0.1529, 0.6243], ["B", 0.1705, 0.8538, 0.6389], ["O", 0.4589, 0.9704, 0.8854], ["B", 0.625, 0.6216, 0.8093], ["Ti", 0.2732, 0.3008, 0.9389], ["N", 0.7389, 0.4182, 0.8458], ["O", 0.4966, 0.0075, 0.4767], ["N", 0.6579, 0.9876, 0.6452], ["Ti", 0.3111, 0.163, 0.7287], ["B", 0.9304, 0.437, 0.585], ["B", 0.913, 0.1784, 0.4739], ["O", 0.609, 0.5119, 0.5894], ["Ti", 0.6108, 0.7232, 0.5048], ["O", 0.6194, 0.1187, 0.9876], ["N", 0.1813, 0.5581, 0.5624], ["O", 0.2504, 0.7594, 0.4785], ["O", 0.5359, 0.1855, 0.7854], ["B", 0.1269, 0.2212, 0.8525], ["O", 0.9032, 0.8816, 0.4385], ["B", 0.5986, 0.7991, 0.7619], ["Ti", 0.6425, 0.0651, 0.7795], ["O", 0.4413, 0.8742, 0.6813], ["B", 0.1377, 0.0113, 0.5824], ["N", 0.6399, 0.7311, 0.7255], ["O", 0.4395, 0.6531, 0.7173], ["B", 0.8201, 0.3294, 0.8626], ["Ti", 0.96, 0.3799, 0.936], ["Ti", 0.5248, 0.3775, 0.5796], ["Ti", 0.076, 0.1247, 0.9162], ["B", 0.7087, 0.9308, 0.8606], ["O", 0.322, 0.8599, 0.7574], ["B", 0.4505, 0.3004, 0.4979], ["N", 0.4005, 0.356, 0.4605], ["O", 0.0333, 0.7248, 0.5116], ["O", 0.4177, 0.7077, 0.6049], ["N", 0.6317, 0.0123, 0.8404], ["O", 0.7219, 0.6912, 0.5435], ["B", 0.5908, 0.5556, 0.9379], ["Ti", 0.3288, 0.996, 0.6595], ["B", 0.4215, 0.0652, 0.5055], ["O", 0.829, 0.9275, 0.8478], ["Ti", 0.2443, 0.6499, 0.6004], ["O", 0.8362, 0.1052, 0.4947], ["Ti", 0.9518, 0.8381, 0.8094], ["O", 0.4165, 0.2362, 0.956], ["Ti", 0.4207, 0.4789, 0.8467], ["N", 0.9598, 0.0595, 0.6892], ["O", 0.5813, 0.6109, 0.6662], ["N", 0.0215, 0.1251, 0.4573], ["B", 0.4734, 0.2257, 0.8191], ["N", 0.5417, 0.8197, 0.9496], ["O", 0.1398, 0.6142, 0.992], ["N", 0.0707, 0.8118, 0.857], ["O", 0.8621, 0.7722, 0.7693], ["O", 0.9875, 0.9859, 0.7976], ["N", 0.1916, 0.9664, 0.6191], ["O", 0.9187, 0.5363, 0.5613], ["N", 0.6874, 0.8556, 0.4777], ["O", 0.4701, 0.579, 0.934], ["O", 0.5695, 0.2376, 0.6027], ["O", 0.5883, 0.7368, 0.7986], ["O", 0.7341, 0.934, 0.9578], ["N", 0.0312, 0.1379, 0.8614], ["B", 0.9569, 0.0498, 0.6446], ["O", 0.846, 0.5634, 0.703], ["N", 0.1053, 0.7586, 0.7888], ["O", 0.0871, 0.9723, 0.9284], ["B", 0.2909, 0.9476, 0.785], ["O", 0.9212, 0.9513, 0.6223], ["O", 0.679, 0.8596, 0.8932], ["B", 0.1561, 0.821, 0.8236], ["O", 0.3347, 0.9724, 0.9659], ["O", 0.203, 0.222, 0.8892], ["B", 0.2848, 0.4174, 0.625], ["O", 0.254, 0.793, 0.5589], ["O", 0.1611, 0.1259, 0.568], ["O", 0.874, 0.399, 0.7887], ["O", 0.8103, 0.1218, 0.782], ["B", 0.6872, 0.8825, 0.6303], ["O", 0.2899, 0.3365, 0.7343], ["N", 0.1205, 0.4614, 0.7641], ["O", 0.2253, 0.1772, 0.4752], ["N", 0.1377, 0.2924, 0.8167], ["O", 0.0098, 0.3505, 0.5711], ["B", 0.6521, 0.8709, 0.9336], ["O", 0.8654, 0.8324, 0.5647]]}, "definitions": "The barrier for holes is the channel's valence edge less the insulator's, and that for electrons is the insulator's conduction edge less the channel's. By our own rule, the glass's valence edge passes over one filled level for every 20 anions, which in oxides usually puts it 0.2 to 0.7 eV under the highest, and with nitrogen can put it further. Its conduction edge passes over up to as many empty levels that are spread over fewer than ten atoms.", "run_times": ["r²SCAN and HSE06 on the channel's crystal in our DFT code (8 atoms): 227 s on 16 vCPUs (AMD EPYC).", "melt, quench and vibrations of the glass with PET-MAD, 6 runs (121 atoms): 1,497 to 3,290 s each on 4 vCPUs (AMD EPYC, Intel Xeon).", "r²SCAN relaxation of the glass in our DFT code, 6 runs (121 atoms): 333 to 640 s each on 16 vCPUs (AMD EPYC, Intel Xeon).", "levels of the glass in our DFT code, once with HSE06 and twice with dielectric-dependent PBE0, 6 runs (121 atoms): 340 to 1,457 s each on 16 vCPUs (AMD EPYC, Intel Xeon).", "melt and quench of the insulator on the channel with PET-MAD, 10 runs (248 atoms): 728 to 1,962 s each on 16 vCPUs (AMD EPYC, Intel Xeon).", "r²SCAN relaxation of the stack in our DFT code, 10 runs (248 atoms): 238 to 634 s each on 16 vCPUs (AMD EPYC, Intel Xeon)."]}